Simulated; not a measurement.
{"formula": "Cu2VBr6", "space_group": "C2/c", "property": "relaxed structure and formation energy", "method": {"name": "r²SCAN+U+rVV10 (U = 1 eV on V)", "program": "dft", "known_error": "On oxides and halides with a U in our tests, it missed measured formation enthalpies by 0.03 eV per atom and volumes by 2% on average. Its competing phases and elements may have used any of our builds. Put on one zero, their energies agreed within 0.13 meV per atom in nine of ten, but about one magnetic run in fifty ended in another state."}, "notes": ["A learned potential took the relaxation's first steps, and DFT finished it. No distortion of lower symmetry was looked for, except any that an order of spins or orbitals brings, so the crystal may be unstable against one.", "The hull is built from a list of measured and predicted phases of these elements, in the same method. Most of those were relaxed by a learned potential and then loosely by DFT, which in a few left the potential's cell as it was.", "The energies of the metals with a U, and of O₂, F₂ and Cl₂, each have a shift that is fitted to measured formation enthalpies.", "A label such as Br1 counts that element's sites, in the structure's order.", "The formation energy is relative to fcc Cu, V's fitted energy and solid Br₂.", "Our list of phases has no other structure of this formula, so none was compared.", "r²SCAN binds monovalent Cu in halides too weakly against divalent Cu and the metal, by 0.3 to 0.5 eV for each Cu atom in our tests against measurement. So it makes the real CuCl, CuBr and CuI unstable, and halides with less Cu too stable.", "r²SCAN+U+rVV10 can choose the wrong magnetic order, or give one to a crystal that really has none."], "caution": "Some of these results are doubtful; see the notes after them.", "values": {"formation_energy_eV_per_atom": -0.64, "energy_above_hull_meV_per_atom": 54, "band_gap_eV": 0.0, "states_at_fermi_level_per_eV_per_atom": 0.15, "unenhanced_sommerfeld_coefficient_mJ_per_K2_per_mol_of_atoms": 0.36, "density_g_per_cm3": 4.62, "volume_Å3_per_atom": 26.23, "magnetic_order": "ferrimagnetic", "kind_of_order_is_decided_in_this_method": false, "net_moment_μB_per_formula_unit": 1.0, "dimensions_of_bonding": 2, "is_polar": false, "nearest_neighbours_Å": {"Cu–Br": 2.34, "V–Br": 2.51}, "neighbours": {"Cu": "4 Br (2 at 2.34, 1 at 2.46 and 1 at 2.69 Å) and 1 Cu at 2.63 Å [CuBr₄, with angles of 92 to 146°]", "V": "6 Br (2 at 2.51, 2 at 2.54 and 2 at 2.60 Å) [VBr₆ octahedron, angles 85 to 98°]", "Br1": "2 V at 2.51 and 2.60 Å (95° apart)", "Br2": "1 Cu at 2.34 Å and 1 V at 2.54 Å (Cu–Br–V 115°)", "Br3": "3 Cu (1 at 2.34, 1 at 2.46 and 1 at 2.69 Å)"}, "shortest_distances_of_other_pairs_Å": {"V–V": 3.76}, "lowest_mixture_of_other_formulas": [{"formula": "VBr3", "space_group": "P-1", "share_of_atoms": 0.444, "formation_energy_eV_per_atom": -1.048, "structure_is_by_analogy": true}, {"formula": "Cu3Br4", "space_group": "P-43m", "share_of_atoms": 0.389, "formation_energy_eV_per_atom": -0.405, "structure_is_from": "OQMD"}, {"formula": "CuBr2", "space_group": "C2/m", "share_of_atoms": 0.167, "formation_energy_eV_per_atom": -0.422, "structure_is_from": "the Materials Project"}], "energy_above_that_mixture_meV_per_atom": 54}, "structure": {"cell": {"a": 12.655, "b": 12.115, "c": 6.35, "beta": 104.09}, "sites": [["Cu", "8f", 0.0747, 0.0942, 0.1377], ["V", "4e", 0, 0.4171, 0.25], ["Br", "8f", 0.1202, 0.4336, 0.6266], ["Br", "8f", 0.1274, 0.2797, 0.1371], ["Br", "8f", 0.1161, 0.0893, 0.5733]], "relaxed_in": "r²SCAN+U+rVV10 (U = 1 eV on V)", "before_relaxation": {"source": "a calculated one from the Alexandria database", "space_group": "C2/c", "cell": {"a": 14.392, "b": 11.56, "c": 6.643, "beta": 96.16}, "sites": [["Cu", "8f", 0.113, 0.0827, 0.3006], ["V", "4e", 0, 0.4115, 0.25], ["Br", "8f", 0.0971, 0.4314, 0.5907], ["Br", "8f", 0.1115, 0.2658, 0.1436], ["Br", "8f", 0.1283, 0.0977, 0.6551]]}}, "notes_on_the_results": {"notes": ["The states at the Fermi level are averaged over about 0.1 eV. Its bands overlap so little that this average may be what gives it most of them, so they and the Sommerfeld coefficient are only rough.", "The crystal's relaxation moved far from the starting structure.", "Through its 4 Br, Cu shares edges with 2 Cu, and corners with 2 Cu (Cu–Br–Cu 102°) and 1 V. Through its 6 Br, V shares edges with 2 V, and corners with 2 Cu.", "The strongest bonds, judged by their lengths, form layers, and the shortest contact between those is Br–Br at 3.68 Å.", "The magnetic order is undecided, since the lowest states are too close to rank with confidence.", "The gap depends on the order: in r²SCAN+U+rVV10 and on the same k-points, another state, with opposed spins and no net moment, has a gap of 0.23 eV.", "Occupations of the d shells' natural orbitals, out of 1 for each spin, with U = 1 eV on V: V, majority 0.99, 0.98, 0.33, 0.30, 0.17 and minority 0.25, 0.22, 0.09, 0.07, 0.06.", "The electrons with a U may settle in several states, and this is the lowest that a search found in this cell.", "Any gap is under 0.05 eV, as the valence and conduction bands touch or nearly do.", "The crystal comes out as a metal with its U, which suits insulators: a U favours moments, and an order of charges or orbitals that would open a gap can be missed."]}, "run_times": {"relaxation_and_ground_state": ["The learned potential PET-OMat, first guess at the structure, which DFT may not use (18 atoms): 9 s on 4 vCPUs (AMD EPYC).", "r²SCAN+U+rVV10 single point, 29 runs: from 9 s (18 atoms, 75 k-points, light settings) to 2.9 min (18 atoms, 75 k-points, spin-polarised, light settings) on 16 vCPUs, summing to 18 min.", "r²SCAN+U+rVV10 single point, 2 runs (18 atoms, 12 k-points, spin-polarised, light settings): 25 to 27 s each on 4 vCPUs (Intel Xeon).", "r²SCAN+U+rVV10 search for the lowest filling of the orbitals, 2 runs (18 atoms, 9 k-points, spin-polarised, light settings): 40 s to 6.5 min each on 4 vCPUs (Intel Xeon).", "r²SCAN+U+rVV10 relaxation, 6 runs (spin-polarised): from 24 s (18 atoms, 196 k-points, 2 steps) to 4.2 min (18 atoms, 80 k-points, 18 steps) on 16 vCPUs, summing to 11 min.", "r²SCAN+U+rVV10 single point (18 atoms, 75 k-points, spin-polarised, light settings): 96 s on 16 vCPUs (Intel Xeon).", "r²SCAN+U+rVV10 single point with band energies, 3 runs (18 atoms, 224 k-points, spin-polarised): from 45 s (bands at 180 k-points) to 63 s (bands at 31 k-points) on 16 vCPUs, summing to 2.7 min.", "Together these used 9.6 vCPU-hours."]}}